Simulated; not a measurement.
{"formula": "C2H5ClN4", "space_group": "P2_1/c", "property": "effective masses", "method": {"name": "r²SCAN+rVV10 without spin–orbit coupling or phonons, as the bare bands' conductivity masses, averaged over each edge's carriers at 300 K", "program": "The DFT code and BoltzTraP2 26.3.1"}, "notes": ["A carrier's mass is the harmonic mean over directions.", "The distance to the next band is the least at one k-point, among the states within 0.1 eV of the edge.", "Values are capped at 50 mₑ. A heavier mass is only rough, and the interpolation's noise can make it far too light.", "Coordinates of k are in the reciprocal axes of the conventional cell.", "The remaining notes are on the crystal's structure and ground state.", "In a crystal of molecules, the gap in r²SCAN+rVV10 was typically 35 to 45% narrower than by G₀W₀ in our tests."], "structure": {"cell": {"a": 7.156, "b": 8.112, "c": 8.963, "beta": 102.19}, "sites": [["C", "4e", 0.0728, 0.2279, 0.0904], ["C", "4e", 0.1599, 0.6111, 0.8784], ["H", "4e", 0.1515, 0.1219, 0.0623], ["H", "4e", 0.2792, 0.0925, 0.6903], ["H", "4e", 0.3032, 0.5674, 0.8804], ["H", "4e", 0.3261, 0.6699, 0.6003], ["H", "4e", 0.3316, 0.5945, 0.4306], ["N", "4e", 0.0025, 0.5314, 0.8204], ["N", "4e", 0.1177, 0.7405, 0.4355], ["N", "4e", 0.1398, 0.1346, 0.6594], ["N", "4e", 0.2427, 0.6172, 0.5049], ["Cl", "4e", 0.4779, 0.6076, 0.2361]], "relaxed_in": "r²SCAN+rVV10", "starting_structure": "a measured one from the Crystallography Open Database"}, "values": {"electron_mass_mₑ": 8.5, "electron_masses_by_direction_mₑ": {"along c": 5.0, "along b": 6.7, "normal to the bc plane": "over 50"}, "electron_density_of_states_mass_mₑ": 11, "effective_density_of_conduction_states_at_300_K_per_cm3": 8.6e+20, "conduction_bottom_at": "Γ", "distance_to_the_next_conduction_band_eV": 0.0, "hole_mass_mₑ": 5.0, "hole_masses_by_direction_mₑ": {"along b": 2.3, "at 19° from [101]": 6.6, "at 6° from [10−1]": "over 50"}, "hole_density_of_states_mass_mₑ": 8.3, "effective_density_of_valence_states_at_300_K_per_cm3": 6e+20, "valence_top_at": "near k = (0.25, 0, 0.42)", "distance_to_the_next_valence_band_eV": 0.0}, "ground_state": {"method": "r²SCAN+rVV10", "program": "dft", "energy_above_hull_meV_per_atom": 291, "magnetic_order": "none"}, "notes_on_the_results": {"notes": ["Electrons, whose edge lies at Γ: 5.01 mₑ along c, 6.74 along b and 170 normal to the bc plane, with a harmonic mean of 8.48. Their density-of-states mass, with all bands and valleys, is 10.6 mₑ. At the edge's own wavevector, the next band lies 0.18 eV higher. Among the states within 0.1 eV of the edge, that vertical distance falls to zero.", "Holes, whose edge lies at a point near k = (0.25, 0, 0.42): 2.31 mₑ along b, 6.59 at 19° from [101] and 68 at 6° from [10−1], with a harmonic mean of 5.01. Their density-of-states mass, with all bands and valleys, is 8.26 mₑ. At the edge's own wavevector, the next band lies 0.09 eV lower. Among the states within 0.1 eV of the edge, that vertical distance falls to zero.", "The remaining notes are on the crystal's structure and ground state.", "Another structure of this formula, a measured one (COD 4504589) in space group P2_1/c too, made of separate Cl and C₂H₅N₄ groups whose atoms are bonded differently, lies 9 meV per atom below the crystal."], "on_the_method": {"known_error": "We have no test on crystals of molecules or on bands as narrow as its electrons' and holes', whose masses depend strongly on the functional, and whose real carriers often hop as small polarons."}}, "run_times": {"this_property": ["r²SCAN+rVV10 single point with band energies, 6 runs (48 atoms, 24 k-points): from 6 s (bands at 2 k-points) to 31 s (bands at 320 k-points) on 16 vCPUs, summing to 2.4 min.", "BoltzTraP2, band interpolation and Boltzmann transport (48 atoms, 14 bands, 534 irreducible k-points): 7 s on 4 vCPUs (AMD EPYC).", "Together these used 39 vCPU-minutes."]}}